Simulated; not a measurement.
{"formula": "NaBS2O8", "space_group": "P2/c", "property": "point defect", "of": {"defect": "Dy on Na's site"}, "method": {"name": "r²SCAN supercell at one k-point, searched from several starting structures in PBEsol, corrected for its size, and set against HSE06's band edges, with the 4f electrons of Dy held in the core, as many as Dy³⁺ has", "program": "VASP 6.6.1, with our DFT code for the band edges and the permittivity, and pydefect 0.10.1 for the correction", "known_error": "This sort of defect wasn't checked systematically, but donors' levels deeper than 0.1 eV were 0.4 eV from measured ones on average, and anion vacancies' 0.6 eV; any level at which the 4f shell of Dy gains or loses an electron is missing, and so is any charge that needs one; formation energies were 0.5 eV off for Schottky and Frenkel pairs, nearly all in halides, and a like calculation of neutral oxygen vacancies was 0.8 eV off."}, "notes": ["Charges from +2 to −4 were calculated, in a supercell of 96 atoms whose images lie 11.0 Å apart. There, at one mean-value k-point, away from Γ, VASP relaxed 28 defect structures with PBEsol, and then, with r²SCAN, the best at each charge that the defect held. A relaxation stops, often at its first step in the second functional, once it is predicted to gain under 4 meV more in the first or 8 meV in the second, and that gain is counted. One that runs out of steps may have up to 50 meV left. The size correction (after Kumagai and Oba) uses a static permittivity of 3.4 to 5.9 by axis.", "Only the nearest neighbours are listed, so longer bonds may be left out.", "The remaining notes are on the crystal's structure and ground state.", "The gap in r²SCAN is typically 20 to 30% too narrow, by our tests."], "structure": {"cell": {"a": 5.513, "b": 7.535, "c": 7.77, "beta": 108.78}, "sites": [["Na", "2e", 0, 0.066, 0.25], ["B", "2f", 0.5, 0.5457, 0.25], ["S", "4g", 0.3685, 0.2746, 0.0051], ["O", "4g", 0.1628, 0.1535, 0.9927], ["O", "4g", 0.3224, 0.4422, 0.1038], ["O", "4g", 0.3257, 0.3406, 0.8111], ["O", "4g", 0.3747, 0.2121, 0.4131]], "relaxed_in": "r²SCAN", "starting_structure": "a calculated one from the Materials Project"}, "values": {"stable_charges": null, "transition_levels": null, "formation_energy_with_fermi_level_at_valence_band_top_eV": null, "formation_energy_with_fermi_level_in_mid_gap_eV": null}, "ground_state": {"method": "r²SCAN", "program": "our DFT code", "energy_above_hull_meV_per_atom": 0, "magnetic_order": "none"}, "notes_on_the_results": {"notes": ["The band edges are HSE06's, by our DFT code, 8.2 eV apart. Aligned by the mean electrostatic potential, HSE06's valence-band top lies 0.87 eV below r²SCAN's, and its conduction-band bottom 0.36 eV above r²SCAN's, whose gap is 7.01 eV with the supercell's settings. Unless it is said below, a deep level stays put while those edges move, so its depth changes by that edge's shift.", "The defect's levels aren't settled, since at a charge of −1 a run didn't finish or didn't settle, and at a charge of 0, −2, −3 and −4 the whole cell rearranged. Started from the same rearrangement, the perfect supercell gains nothing that matters in PBEsol, so the rearrangement is the defect's own, and reaches too far for this cell.", "The study goes on without counting those runs of the defect, so none of the numbers below is settled. That leaves no calculated state at a charge of −3 and −4, though one there may be stable. It may lie far lower, so any formation energy below may be far too high, and any charge beyond those that were calculated is a guess. As the Fermi level rises through the gap, the defect's charge goes from +2 to +1, then 0, then −1, then −2. (+2/+1) lies 3.50 eV above the valence-band top and 4.74 eV below the conduction-band bottom: its electron traps itself on and around one O (one with 1 B and 1 S neighbours). That comes from the closed shell's own orbital, counted from the band edge, which avoids the self-interaction that spreads such a carrier. This level moves with that edge, so HSE06's shift is no part of its depth. (+1/0) isn't settled: it comes out 4.43 eV above the valence-band top and 3.82 eV below the conduction-band bottom, but would move towards the trapped electron's level by as much as that one is too deep. The crossing (+2/0) doesn't depend on that, and lies 3.97 eV above the valence-band top. (0/−1) lies 6.30 eV above the valence-band top and 1.95 eV below the conduction-band bottom. (−1/−2) lies 6.80 eV above the valence-band top and 1.45 eV below the conduction-band bottom.", "At a charge of +2, it has 6 O at 2.26 to 2.31 Å, where Na had 6 O at 2.32 to 2.53 Å. At a charge of 0, it has 6 O at 2.15 to 2.37 Å, where Na had 6 O at 2.32 to 2.53 Å, and one Na atom has moved 1.6 Å off its site. At a charge of −1, with one unpaired electron and 87% of the atoms' spin on two O and one S, it has 6 O at 2.13 to 2.41 Å, where Na had 6 O at 2.32 to 2.53 Å, and one Na atom has moved 1.6 Å off its site. At a charge of −2, it has 4 O at 2.07 to 2.28 Å, where Na had 6 O at 2.32 to 2.53 Å (of which 2 O are now 2.59 to 3.22 Å away), and lies 0.6 Å off the site, and 2 O atoms have moved 0.9 Å off their sites. At a charge of +1 the defect has the trapped electron. 35% of its orbital is on one O, with 25% on one S and 28% in all on two more O nearby. The first O's bond to B, of 1.48 Å, shortens by 0.10 Å, and its bond to S, of 1.53 Å, lengthens by 0.53 Å. The angle between those two bonds closes from 131° to 112°.", "Formation energy, not settled: 3.96 eV with the Fermi level in mid-gap (−3.66 eV at the valence-band top and 0.88 eV at the conduction-band bottom), under the conditions of growth that favour the defect most, with chemical potentials, counted from the elements at 0 K, of −10.00 eV for Dy and −4.18 eV for Na, in equilibrium with elemental S, solid B₂S₂O₉ from the Materials Project, solid B₂O₃ from the Materials Project and solid Dy₂(SO₄)₃ from the Materials Project. Where the energy is below zero, the defect would form until it had moved the Fermi level.", "At a charge of +1 the defect can capture a hole from the valence-band top, which frees 3.50 eV. Its luminescence isn't settled, since its levels aren't, so these numbers are only for information. The atoms then move, by 5.9 amu^½ Å in mass-weighted distance, and give 3.59 eV to phonons, which is more than that, so it gives off no light. Of that relaxation, 0.39 eV is the correction for the cell's size, mostly for the ions' polarisation beyond it. The motion and its forces are only those within the cell. By the forces that set off that motion, the phonons' mean energy is 53 meV, and so the Huang–Rhys factor is 68. The two states' parabolas cross 0.00 eV up, which is the classical barrier to capture without light. Any error in HSE06's gap passes into these energies.", "At a charge of 0, −1, −2, −3 and −4 at least one starting structure didn't settle, or rearranged the whole cell, and is left out. The 4f electrons of Dy are held in the core, so any band edge, level or trapping that they would bring is left out.", "These further numbers aren't settled. States at a charge of 0, −2, −3 and −4 aren't counted, since the whole cell rearranged. If they are counted, then by r²SCAN's own states, at +2, +1, 0, −1, −2, −3 and −4, without the trapped one, (+2/0) lies 3.55 eV above the valence-band top, (0/−2) lies 2.86 eV below the conduction-band bottom, (−2/−4) lies 1.16 eV below the conduction-band bottom and the uncounted state at a charge of −3 misses being stable by 3.40 eV. The formation energy in mid-gap is then 3.44 eV, under the conditions of growth that favour the defect most."]}, "run_times": {"this_property": ["Our DFT code, r²SCAN single point (24 atoms, 36 k-points): 21 s on 4 vCPUs (Intel Xeon).", "Our DFT code, HSE06 single point (24 atoms, 20 k-points): 26 s on 16 vCPUs (AMD EPYC).", "Our DFT code, r²SCAN single point with band energies (24 atoms, 72 k-points, bands at 4 k-points): 4 s on 16 vCPUs (AMD EPYC).", "Our DFT code, r²SCAN DFPT Γ-point phonons, permittivity and Born charges with their ground state (24 atoms, 36 k-points, further k-points of its own for the field's response): 44 s on 16 vCPUs (AMD EPYC).", "pydefect, finite-size charge corrections, 37 runs: 2 to 4 s each on 4 vCPUs, summing to 90 s.", "Its runs, timed or not, include those on the perfect crystal, and any on an element, but not those behind its hull of competing phases."]}}